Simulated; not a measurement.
{"formula": "Mg2NiIrO6", "space_group": "P2_1/c", "property": "relaxed structure and formation energy", "method": {"name": "r²SCAN+U (U = 2.4 eV on Ni)", "program": "dft", "known_error": "On oxides and halides with a U in our tests, it missed measured formation enthalpies by 0.03 eV per atom and volumes by 1% on average. Its competing phases and elements may have used any of our builds. Put on one zero, their energies agreed within 0.13 meV per atom in nine of ten, but about one magnetic run in fifty ended in another state."}, "notes": ["A learned potential took the relaxation's first steps, and DFT finished it. No distortion of lower symmetry was looked for, except any that an order of spins or orbitals brings, so the crystal may be unstable against one.", "The values with spin–orbit coupling rest on a further run, with no atom moved and the spins started along c. All the others leave it out.", "The hull is built from a list of measured and predicted phases of these elements, in the same method. Most of those were relaxed by a learned potential and then loosely by DFT, which in a few left the potential's cell as it was.", "The energies of the metals with a U, and of O₂, F₂ and Cl₂, each have a shift that is fitted to measured formation enthalpies.", "A label such as O1 counts that element's sites, in the structure's order.", "The formation energy is relative to hcp Mg, Ni's fitted energy, fcc Ir and O₂'s fitted energy.", "Our list of phases has no other structure of this formula, so none was compared.", "The relaxed crystal is itself among the listed phases, one from the Materials Project.", "The magnetic orders were compared without spin–orbit coupling, which is strong on Ir, and can change which is lowest.", "r²SCAN+U can choose the wrong magnetic order, or give one to a crystal that really has none."], "caution": "Some of these results are doubtful; see the notes after them.", "structure": {"cell": {"a": 5.039, "b": 5.267, "c": 8.996, "beta": 123.69}, "sites": [["Mg", "4e", 0.2264, 0.063, 0.7405], ["Ni", "2a", 0, 0, 0], ["Ir", "2d", 0.5, 0, 0.5], ["O", "4e", 0.1236, 0.1808, 0.438], ["O", "4e", 0.2424, 0.6958, 0.4171], ["O", "4e", 0.3976, 0.0736, 0.2602]], "relaxed_in": "r²SCAN+U (U = 2.4 eV on Ni)", "before_relaxation": {"source": "a calculated one from the Materials Project", "space_group": "P2_1/c", "cell": {"a": 5.11, "b": 5.322, "c": 9.104, "beta": 124.1}, "sites": [["Mg", "4e", 0.2355, 0.0642, 0.7485], ["Ni", "2a", 0, 0, 0], ["Ir", "2d", 0.5, 0, 0.5], ["O", "4e", 0.1179, 0.1811, 0.4299], ["O", "4e", 0.2521, 0.6913, 0.4245], ["O", "4e", 0.3956, 0.0683, 0.2583]]}}, "values": {"formation_energy_eV_per_atom": -1.77, "energy_above_hull_meV_per_atom": 61, "band_gap_eV": 0.0, "states_at_fermi_level_per_eV_per_atom": 0.01, "unenhanced_sommerfeld_coefficient_mJ_per_K2_per_mol_of_atoms": 0.02, "density_g_per_cm3": 6.61, "volume_Å3_per_atom": 9.93, "magnetic_order": "ferrimagnetic", "kind_of_order_is_decided_in_this_method": false, "net_moment_μB_per_formula_unit": 0.99, "formation_energy_with_spin_orbit_eV_per_atom": -1.778, "band_gap_with_spin_orbit_eV": 0.0, "states_at_fermi_level_with_spin_orbit_per_eV_per_atom": 0.02, "dimensions_of_bonding": 3, "is_polar": false, "nearest_neighbours_Å": {"Ir–O": 1.91, "Ni–O": 1.98, "Mg–O": 2.03}, "neighbours": {"Mg": "7 O (4 at 2.03 to 2.07 and 3 at 2.34 to 2.55 Å) [1 more O at 2.83 Å]", "Ni": "6 O (2 at 1.98, 2 at 2.03 and 2 at 2.11 Å) [NiO₆ octahedron, angles 84 to 96°]", "Ir": "6 O (2 at 1.91, 2 at 1.93 and 2 at 1.96 Å) [IrO₆ octahedron]", "O1": "1 Ir at 1.91 Å, 1 Ni at 1.98 Å and 3 Mg (1 at 2.05, 1 at 2.50 and 1 at 2.55 Å)", "O2": "1 Ir at 1.93 Å, 1 Ni at 2.03 Å and 2 Mg at 2.06 and 2.34 Å", "O3": "1 Ir at 1.96 Å, 2 Mg at 2.03 and 2.07 Å and 1 Ni at 2.11 Å"}, "shortest_distances_of_other_pairs_Å": {"Mg–Ni": 2.92, "Mg–Ir": 3.01, "Mg–Mg": 3.55, "Ni–Ir": 3.64}, "lowest_mixture_of_other_formulas": [{"formula": "NiIr2O6", "space_group": "P4_2/mnm", "share_of_atoms": 0.45, "formation_energy_eV_per_atom": -1.053, "structure_is_by_analogy": true}, {"formula": "Mg6NiO8", "space_group": "Fm-3m", "share_of_atoms": 0.429, "formation_energy_eV_per_atom": -2.629, "structure_is_by_analogy": true}, {"formula": "Mg4Ni3O8", "space_group": "I4/mmm", "share_of_atoms": 0.107, "formation_energy_eV_per_atom": -2.152, "structure_is_from": "our own calculations"}, {"formula": "O2", "share_of_atoms": 0.014}], "energy_above_that_mixture_meV_per_atom": 61}, "notes_on_the_results": {"notes": ["The states at the Fermi level are averaged over about 0.1 eV. The mesh of k-points doesn't resolve so few, so they and the Sommerfeld coefficient are only rough.", "Through its 7 O, Mg shares a face with 1 Ni, edges with 3 Mg, 1 Ni and 3 Ir, and corners with 4 Mg, 2 Ni and 1 Ir. Through its 6 O, Ni shares faces with 2 Mg, edges with 2 Mg, and corners with 4 Mg and 6 Ir. Through its 6 O, Ir shares edges with 6 Mg, and corners with 2 Mg and 6 Ni.", "The magnetic order is undecided, since the lowest states are too close to rank with confidence.", "The gap depends on the order: in r²SCAN+U and on the same k-points, another state, with opposed spins and no net moment, has a gap of 0.37 eV.", "Occupations of the d shells' natural orbitals, out of 1 for each spin, with U = 2.4 eV on Ni: Ni, majority 0.99 × 3, 0.97, 0.95 and minority 1.00 × 2, 0.99, 0.18, 0.16.", "The electrons with a U may settle in several states, and this is the lowest that a search found in this cell.", "It has no gap, as the valence and conduction bands overlap, by at least 0.05 eV.", "With spin–orbit coupling it has no gap, as the valence and conduction bands, of both spins together, overlap by at least 0.07 eV. Without it there is none, as they overlap by at least 0.05 eV. The two overlaps come from different k-points, so a change in them needn't all be the coupling's.", "The crystal comes out as a metal with its U, which suits insulators: a U favours moments, and an order of charges or orbitals that would open a gap can be missed."]}, "run_times": {"relaxation_and_ground_state": ["The learned potential PET-OMat, first guess at the structure, which DFT may not use (20 atoms): 9 s on 4 vCPUs (Intel Xeon).", "r²SCAN+U single point, 27 runs: from 7 s (20 atoms, 24 k-points, spin-polarised, light settings) to 3.2 min (40 atoms, 50 k-points, spin-polarised, light settings) on 4 vCPUs, summing to 27 min.", "r²SCAN+U single point, 3 runs (spin-polarised): from 4 s (20 atoms, 480 k-points) to 5 s (40 atoms, 60 k-points, light settings) on one H100 GPU, summing to 13 s.", "r²SCAN+U single point, 2 runs (spin-polarised, light settings): 18 s (20 atoms, 96 k-points) and 1.7 min (40 atoms, 60 k-points) on 16 vCPUs (Intel Xeon).", "r²SCAN+U search for the lowest filling of the orbitals, 2 runs (20 atoms, 18 k-points, spin-polarised, light settings): 8 to 93 s each on 4 vCPUs.", "r²SCAN+U relaxation, 5 runs (spin-polarised): from 31 s (20 atoms, 200 k-points, 6 steps) to 93 s (40 atoms, 54 k-points, 6 steps) on 16 vCPUs, summing to 4.7 min.", "r²SCAN+U relaxation, 2 runs (20 atoms): 1.9 min (200 k-points, 8 steps) and 2.2 min (96 k-points, spin-polarised, 6 steps) on 4 vCPUs.", "r²SCAN+U single point with band energies (20 atoms, 192 k-points, bands at 327 k-points, spin-polarised): 5 s on one H100 GPU.", "r²SCAN+U single point with band energies, 2 runs (20 atoms, 192 k-points, spin-polarised): 29 s (bands at 10 k-points) and 47 s (bands at 15 k-points) on 4 vCPUs.", "r²SCAN+U single point with density of states (20 atoms, 96 k-points, 768-point k-mesh for the density of states, spin-polarised): 26 s on 16 vCPUs (Intel Xeon).", "r²SCAN+U+SOC single point with density of states (20 atoms, 96 k-points, 768-point k-mesh for the density of states): 9.3 min on 16 vCPUs (AMD EPYC).", "r²SCAN+U+SOC single point with band energies (20 atoms, 96 k-points, bands at 18 k-points): 3.7 min on 16 vCPUs (Intel Xeon).", "Together these used 7.6 vCPU-hours and 18 s of an H100."]}}